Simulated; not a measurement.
{"material": "amorphous Nb₀.₆Si₀.₄O₂.₃ on 4H-SiC", "family": "amorphous insulators on GaN and silicon carbide", "design": {"channel": "4H-SiC", "host": "Nb", "guest": "Si", "share": 0.4, "nitrogen": 0}, "what": "one periodic stack of amorphous Nb₀.₆Si₀.₄O₂.₃ and 4H-SiC(0001), with two interfaces", "formula": "Nb18C120H24O81Si132", "method": "Quenched from the melt with the learned potential PET-MAD, and partly relaxed in r²SCAN with the channel's inner planes held. The barriers use this stack's line-up, HSE06 edges for the channel, and dielectric-dependent PBE0 edges for the vibrating glass. The channel is two mirrored halves, whose backs are capped with hydrogen and face each other across a gap.", "check_against_measurements": {"summary": "Barriers for holes were compared with 18 photoemission values from three groups, mostly of simple oxides on GaN. A change of insulator within one group's values was 0.63 eV off, against 1.03 eV for predicting no change, but among the metal oxides alone it was hardly better than predicting no change. Barriers for electrons failed the same check (1.6 eV off, no better than no change), and oxynitrides, the interface's own dipole and the other properties are unchecked.", "properties": {"barrier for holes": {"bar": "missed, with an error in a change of 0.63 eV, where 0.5 was allowed and predicting no change gives 1.03", "least_change_taken_as_resolved": "0.65 eV"}}, "failed": {"barrier for electrons": "an error in a change of 1.63 eV, against a bar of 0.50 and 1.60 for predicting no change"}}, "known_limit": "Against 12 measured cases on GaN and SiC, ten of this method's conduction edges were within about 0.8 eV, as often high as low. MgO's was about 3 eV too low, and that of an oxide of Al and Ti 1.5 eV too high. So a change in the barrier for electrons between insulators was no better than predicting none.", "caveats": ["By our own rule, a cell is partly crystallised if its cations' strongest Bragg peak is over half a perfect crystal's. Glassy ones have 0.15 to 0.4 of it, and some lie between.", "The hybrid's gaps of these glasses can miss those of real films by about 2 eV either way. Silica's is 9.9 eV against a measured 8.9 (Afanas'ev and Stesmans, 2000), and MgO's barriers on GaN are 2.3 eV for holes and 0.1 for electrons, against a measured 1.2 and 2.8 (Supardan and colleagues, 2019)."], "quench_ps": 13.8, "partly_crystallised": false, "strongest_bragg_peak_of_the_cations": 0.251, "barriers_ev": {"electrons": -0.03, "holes": 3.031}, "r2scan_gap_at_one_k_point_ev": 0.48, "largest_force_left_ev_angstrom": 0.224, "structure_from_learned_potential": {"lattice_angstrom": [[9.228, 5.328, 0.0], [-9.228, 5.328, 0.0], [0.0, 0.0, 48.445]], "sites_fractional": [["Si", 0.9955, 0.4976, 0.5639], ["Si", 0.1697, 0.84, 0.5661], ["Si", 0.0011, 0.0082, 0.5666], ["Si", 0.1662, 0.3365, 0.5627], ["Si", 0.3222, 0.6602, 0.5682], ["Si", 0.3323, 0.1678, 0.5633], ["Si", 0.5024, 0.5036, 0.5656], ["Si", 0.6695, 0.828, 0.567], ["Si", 0.4957, 0.0022, 0.5671], ["Si", 0.6699, 0.3384, 0.5654], ["Si", 0.84, 0.6669, 0.5639], ["Si", 0.8316, 0.1666, 0.5643], ["C", 0.1637, 0.6687, 0.5532], ["C", 0.334, 0.0015, 0.5514], ["C", 0.1658, 0.169, 0.5517], ["C", 0.3344, 0.5029, 0.5529], ["C", 0.4976, 0.8307, 0.5564], ["C", 0.5011, 0.336, 0.553], ["C", 0.6699, 0.666, 0.5521], ["C", 0.8309, 0.9981, 0.553], ["C", 0.6645, 0.1671, 0.5536], ["C", 0.8329, 0.4993, 0.5506], ["C", 0.003, 0.8411, 0.5536], ["C", 0.998, 0.333, 0.5509], ["Si", 0.1666, 0.6675, 0.5141], ["Si", 0.3335, 0.9998, 0.5133], ["Si", 0.1659, 0.1664, 0.5131], ["Si", 0.3338, 0.5011, 0.5137], ["Si", 0.4992, 0.8326, 0.5151], ["Si", 0.5006, 0.3342, 0.5137], ["Si", 0.6672, 0.6666, 0.5135], ["Si", 0.8327, 0.999, 0.5139], ["Si", 0.6659, 0.1666, 0.5141], ["Si", 0.8331, 0.4996, 0.5128], ["Si", 0.0009, 0.8355, 0.5141], ["Si", 0.9993, 0.3332, 0.5128], ["C", 0.1667, 0.5, 0.5008], ["C", 0.3333, 0.8333, 0.5008], ["C", 0.1667, 1.0, 0.5008], ["C", 0.3333, 0.3333, 0.5008], ["C", 0.5, 0.6667, 0.5008], ["C", 0.5, 0.1667, 0.5008], ["C", 0.6667, 0.5, 0.5008], ["C", 0.8333, 0.8333, 0.5008], ["C", 0.6667, 1.0, 0.5008], ["C", 0.8333, 0.3333, 0.5008], ["C", 0.0, 0.6667, 0.5008], ["C", 0.0, 0.1667, 0.5008], ["Si", 0.1667, 0.5, 0.4617], ["Si", 0.3333, 0.8333, 0.4617], ["Si", 0.1667, 1.0, 0.4617], ["Si", 0.3333, 0.3333, 0.4617], ["Si", 0.5, 0.6667, 0.4617], ["Si", 0.5, 0.1667, 0.4617], ["Si", 0.6667, 0.5, 0.4617], ["Si", 0.8333, 0.8333, 0.4617], ["Si", 0.6667, 1.0, 0.4617], ["Si", 0.8333, 0.3333, 0.4617], ["Si", 0.0, 0.6667, 0.4617], ["Si", 0.0, 0.1667, 0.4617], ["C", 0.1667, 0.6667, 0.4487], ["C", 0.3333, 0.0, 0.4487], ["C", 0.1667, 0.1667, 0.4487], ["C", 0.3333, 0.5, 0.4487], ["C", 0.5, 0.8333, 0.4487], ["C", 0.5, 0.3333, 0.4487], ["C", 0.6667, 0.6667, 0.4487], ["C", 0.8333, 0.0, 0.4487], ["C", 0.6667, 0.1667, 0.4487], ["C", 0.8333, 0.5, 0.4487], ["C", 0.0, 0.8333, 0.4487], ["C", 0.0, 0.3333, 0.4487], ["Si", 0.1667, 0.6667, 0.4097], ["Si", 0.3333, 0.0, 0.4097], ["Si", 0.1667, 0.1667, 0.4097], ["Si", 0.3333, 0.5, 0.4097], ["Si", 0.5, 0.8333, 0.4097], ["Si", 0.5, 0.3333, 0.4097], ["Si", 0.6667, 0.6667, 0.4097], ["Si", 0.8333, 0.0, 0.4097], ["Si", 0.6667, 0.1667, 0.4097], ["Si", 0.8333, 0.5, 0.4097], ["Si", 0.0, 0.8333, 0.4097], ["Si", 0.0, 0.3333, 0.4097], ["C", 1.0, 0.5, 0.3969], ["C", 0.1667, 0.8333, 0.3969], ["C", 0.0, 0.0, 0.3969], ["C", 0.1667, 0.3333, 0.3969], ["C", 0.3333, 0.6667, 0.3969], ["C", 0.3333, 0.1667, 0.3969], ["C", 0.5, 0.5, 0.3969], ["C", 0.6667, 0.8333, 0.3969], ["C", 0.5, 1.0, 0.3969], ["C", 0.6667, 0.3333, 0.3969], ["C", 0.8333, 0.6667, 0.3969], ["C", 0.8333, 0.1667, 0.3969], ["Si", 1.0, 0.5, 0.3578], ["Si", 0.1667, 0.8333, 0.3578], ["Si", 0.0, 0.0, 0.3578], ["Si", 0.1667, 0.3333, 0.3578], ["Si", 0.3333, 0.6667, 0.3578], ["Si", 0.3333, 0.1667, 0.3578], ["Si", 0.5, 0.5, 0.3578], ["Si", 0.6667, 0.8333, 0.3578], ["Si", 0.5, 1.0, 0.3578], ["Si", 0.6667, 0.3333, 0.3578], ["Si", 0.8333, 0.6667, 0.3578], ["Si", 0.8333, 0.1667, 0.3578], ["C", 0.1667, 0.6667, 0.3448], ["C", 0.3333, 0.0, 0.3448], ["C", 0.1667, 0.1667, 0.3448], ["C", 0.3333, 0.5, 0.3448], ["C", 0.5, 0.8333, 0.3448], ["C", 0.5, 0.3333, 0.3448], ["C", 0.6667, 0.6667, 0.3448], ["C", 0.8333, 0.0, 0.3448], ["C", 0.6667, 0.1667, 0.3448], ["C", 0.8333, 0.5, 0.3448], ["C", 0.0, 0.8333, 0.3448], ["C", 0.0, 0.3333, 0.3448], ["H", 0.1667, 0.6667, 0.3227], ["H", 0.3333, 0.0, 0.3227], ["H", 0.1667, 0.1667, 0.3227], ["H", 0.3333, 0.5, 0.3227], ["H", 0.5, 0.8333, 0.3227], ["H", 0.5, 0.3333, 0.3227], ["H", 0.6667, 0.6667, 0.3227], ["H", 0.8333, 0.0, 0.3227], ["H", 0.6667, 0.1667, 0.3227], ["H", 0.8333, 0.5, 0.3227], ["H", 0.0, 0.8333, 0.3227], ["H", 0.0, 0.3333, 0.3227], ["Si", 0.9979, 0.5039, 0.9996], ["Si", 0.1674, 0.838, 0.9977], ["Si", 0.9977, 0.0119, 0.9973], ["Si", 0.1663, 0.3368, 0.9994], ["Si", 0.3347, 0.6765, 0.998], ["Si", 0.3314, 0.1744, 0.9992], ["Si", 0.5012, 0.5057, 0.9994], ["Si", 0.6674, 0.8357, 0.0013], ["Si", 0.5017, 0.006, 0.0003], ["Si", 0.6652, 0.337, 0.0011], ["Si", 0.834, 0.6681, 0.0014], ["Si", 0.829, 0.1717, 0.0008], ["C", 0.1658, 0.6708, 0.012], ["C", 0.3328, 0.0048, 0.0118], ["C", 0.1637, 0.1693, 0.013], ["C", 0.3344, 0.5072, 0.0118], ["C", 0.5012, 0.8382, 0.013], ["C", 0.4993, 0.3387, 0.013], ["C", 0.6671, 0.6687, 0.0136], ["C", 0.8324, 0.0049, 0.0129], ["C", 0.6642, 0.1708, 0.0142], ["C", 0.8332, 0.5025, 0.0141], ["C", 0.0007, 0.8415, 0.0107], ["C", 0.9993, 0.3374, 0.0124], ["Si", 0.1667, 0.6674, 0.0512], ["Si", 0.3329, 0.0007, 0.0512], ["Si", 0.1657, 0.1665, 0.0516], ["Si", 0.3335, 0.5015, 0.0512], ["Si", 0.4999, 0.8339, 0.0518], ["Si", 0.4996, 0.3343, 0.0518], ["Si", 0.6662, 0.6663, 0.0522], ["Si", 0.8338, 0.001, 0.0518], ["Si", 0.666, 0.1671, 0.0524], ["Si", 0.8335, 0.5003, 0.0524], ["Si", 0.0009, 0.8358, 0.051], ["Si", 0.0002, 0.3343, 0.0516], ["C", 0.1667, 0.5, 0.0649], ["C", 0.3333, 0.8333, 0.0649], ["C", 0.1667, 1.0, 0.0649], ["C", 0.3333, 0.3333, 0.0649], ["C", 0.5, 0.6667, 0.0649], ["C", 0.5, 0.1667, 0.0649], ["C", 0.6667, 0.5, 0.0649], ["C", 0.8333, 0.8333, 0.0649], ["C", 0.6667, 1.0, 0.0649], ["C", 0.8333, 0.3333, 0.0649], ["C", 0.0, 0.6667, 0.0649], ["C", 0.0, 0.1667, 0.0649], ["Si", 0.1667, 0.5, 0.1039], ["Si", 0.3333, 0.8333, 0.1039], ["Si", 0.1667, 1.0, 0.1039], ["Si", 0.3333, 0.3333, 0.1039], ["Si", 0.5, 0.6667, 0.1039], ["Si", 0.5, 0.1667, 0.1039], ["Si", 0.6667, 0.5, 0.1039], ["Si", 0.8333, 0.8333, 0.1039], ["Si", 0.6667, 1.0, 0.1039], ["Si", 0.8333, 0.3333, 0.1039], ["Si", 0.0, 0.6667, 0.1039], ["Si", 0.0, 0.1667, 0.1039], ["C", 0.1667, 0.6667, 0.117], ["C", 0.3333, 0.0, 0.117], ["C", 0.1667, 0.1667, 0.117], ["C", 0.3333, 0.5, 0.117], ["C", 0.5, 0.8333, 0.117], ["C", 0.5, 0.3333, 0.117], ["C", 0.6667, 0.6667, 0.117], ["C", 0.8333, 0.0, 0.117], ["C", 0.6667, 0.1667, 0.117], ["C", 0.8333, 0.5, 0.117], ["C", 0.0, 0.8333, 0.117], ["C", 0.0, 0.3333, 0.117], ["Si", 0.1667, 0.6667, 0.1559], ["Si", 0.3333, 0.0, 0.1559], ["Si", 0.1667, 0.1667, 0.1559], ["Si", 0.3333, 0.5, 0.1559], ["Si", 0.5, 0.8333, 0.1559], ["Si", 0.5, 0.3333, 0.1559], ["Si", 0.6667, 0.6667, 0.1559], ["Si", 0.8333, 0.0, 0.1559], ["Si", 0.6667, 0.1667, 0.1559], ["Si", 0.8333, 0.5, 0.1559], ["Si", 0.0, 0.8333, 0.1559], ["Si", 0.0, 0.3333, 0.1559], ["C", 1.0, 0.5, 0.1688], ["C", 0.1667, 0.8333, 0.1688], ["C", 0.0, 0.0, 0.1688], ["C", 0.1667, 0.3333, 0.1688], ["C", 0.3333, 0.6667, 0.1688], ["C", 0.3333, 0.1667, 0.1688], ["C", 0.5, 0.5, 0.1688], ["C", 0.6667, 0.8333, 0.1688], ["C", 0.5, 1.0, 0.1688], ["C", 0.6667, 0.3333, 0.1688], ["C", 0.8333, 0.6667, 0.1688], ["C", 0.8333, 0.1667, 0.1688], ["Si", 1.0, 0.5, 0.2079], ["Si", 0.1667, 0.8333, 0.2079], ["Si", 0.0, 0.0, 0.2079], ["Si", 0.1667, 0.3333, 0.2079], ["Si", 0.3333, 0.6667, 0.2079], ["Si", 0.3333, 0.1667, 0.2079], ["Si", 0.5, 0.5, 0.2079], ["Si", 0.6667, 0.8333, 0.2079], ["Si", 0.5, 1.0, 0.2079], ["Si", 0.6667, 0.3333, 0.2079], ["Si", 0.8333, 0.6667, 0.2079], ["Si", 0.8333, 0.1667, 0.2079], ["C", 0.1667, 0.6667, 0.2209], ["C", 0.3333, 0.0, 0.2209], ["C", 0.1667, 0.1667, 0.2209], ["C", 0.3333, 0.5, 0.2209], ["C", 0.5, 0.8333, 0.2209], ["C", 0.5, 0.3333, 0.2209], ["C", 0.6667, 0.6667, 0.2209], ["C", 0.8333, 0.0, 0.2209], ["C", 0.6667, 0.1667, 0.2209], ["C", 0.8333, 0.5, 0.2209], ["C", 0.0, 0.8333, 0.2209], ["C", 0.0, 0.3333, 0.2209], ["H", 0.1667, 0.6667, 0.243], ["H", 0.3333, 0.0, 0.243], ["H", 0.1667, 0.1667, 0.243], ["H", 0.3333, 0.5, 0.243], ["H", 0.5, 0.8333, 0.243], ["H", 0.5, 0.3333, 0.243], ["H", 0.6667, 0.6667, 0.243], ["H", 0.8333, 0.0, 0.243], ["H", 0.6667, 0.1667, 0.243], ["H", 0.8333, 0.5, 0.243], ["H", 0.0, 0.8333, 0.243], ["H", 0.0, 0.3333, 0.243], ["O", 0.5292, 0.005, 0.7759], ["O", 0.4415, 0.6602, 0.8704], ["Nb", 0.4453, 0.7146, 0.6747], ["Nb", 0.0525, 0.0637, 0.7211], ["O", 0.6565, 0.0723, 0.7228], ["Nb", 0.3226, 0.6813, 0.8454], ["O", 0.7761, 0.0306, 0.9242], ["O", 0.7503, 0.2928, 0.9205], ["O", 0.263, 0.5535, 0.6565], ["O", 0.4987, 0.37, 0.6991], ["O", 0.1848, 0.9299, 0.6522], ["Si", 0.9996, 0.1904, 0.6113], ["O", 0.0526, 0.9544, 0.8024], ["O", 0.9805, 0.4804, 0.5975], ["O", 0.4532, 0.0494, 0.6549], ["O", 0.374, 0.2738, 0.9152], ["O", 0.3213, 0.9044, 0.7302], ["O", 0.0248, 0.2794, 0.6397], ["O", 0.2403, 0.4298, 0.9175], ["Si", 0.2948, 0.3532, 0.8401], ["O", 0.4415, 0.114, 0.7006], ["O", 0.5084, 0.5138, 0.9647], ["O", 0.5672, 0.686, 0.9161], ["O", 0.1221, 0.6067, 0.8492], ["O", 0.4689, 0.4695, 0.7461], ["Nb", 0.2825, 0.939, 0.6852], ["O", 0.7465, 0.4216, 0.8585], ["Nb", 0.4865, 0.0583, 0.7409], ["Nb", 0.3517, 0.0149, 0.8797], ["Si", 0.8651, 0.7937, 0.8541], ["O", 0.7177, 0.6045, 0.637], ["O", 0.7211, 0.9302, 0.793], ["O", 0.8663, 0.6546, 0.5965], ["Nb", 0.5205, 0.2595, 0.6692], ["O", 0.9857, 0.0349, 0.9635], ["O", 0.6164, 0.9074, 0.6799], ["O", 0.041, 0.1624, 0.9114], ["Si", 0.6197, 0.6559, 0.62], ["Si", 0.1196, 0.0443, 0.8321], ["O", 0.2406, 0.9487, 0.9099], ["O", 0.2382, 0.2352, 0.7248], ["O", 0.171, 0.3323, 0.9665], ["Si", 0.1203, 0.3236, 0.8956], ["O", 0.5126, 0.5229, 0.5992], ["Nb", 0.1295, 0.49, 0.6288], ["Nb", 0.3374, 0.3569, 0.942], ["O", 0.4396, 0.7978, 0.8145], ["O", 0.4532, 0.3578, 0.8386], ["Nb", 0.7135, 0.7105, 0.941], ["O", 0.3851, 0.2355, 0.6447], ["Nb", 0.9451, 0.5193, 0.8728], ["O", 0.3223, 0.1606, 0.5967], ["O", 0.7451, 0.7061, 0.7645], ["O", 0.4645, 0.2235, 0.7476], ["Si", 0.5702, 0.371, 0.863], ["Si", 0.7211, 0.9829, 0.7064], ["Nb", 0.5781, 0.6739, 0.7433], ["O", 0.2788, 0.6235, 0.6012], ["Si", 0.5469, 0.8756, 0.7896], ["O", 0.491, 0.7476, 0.7652], ["Nb", 0.8234, 0.5072, 0.6246], ["O", 0.9398, 0.7023, 0.8629], ["O", 0.7045, 0.3631, 0.6542], ["O", 0.51, 0.2085, 0.8746], ["O", 0.6774, 0.8207, 0.9678], ["O", 0.9737, 0.9687, 0.8513], ["O", 0.1144, 0.9509, 0.7034], ["O", 0.9754, 0.5034, 0.9659], ["O", 0.8767, 0.8632, 0.9234], ["O", 0.008, 0.0481, 0.6005], ["O", 0.9501, 0.5631, 0.909], ["Nb", 0.667, 0.1107, 0.9375], ["O", 0.5671, 0.4985, 0.8804], ["O", 0.3327, 0.1995, 0.9664], ["O", 0.1906, 0.8664, 0.5996], ["O", 0.7072, 0.847, 0.7241], ["O", 0.8492, 0.1686, 0.598], ["O", 0.0088, 0.3762, 0.8828], ["O", 0.5092, 0.0101, 0.9663], ["O", 0.1759, 0.8365, 0.9641], ["O", 0.2474, 0.7019, 0.9126], ["O", 0.6864, 0.8027, 0.6003], ["O", 0.711, 0.5462, 0.9244], ["O", 0.8025, 0.7463, 0.8212], ["O", 0.9713, 0.9838, 0.7534], ["Nb", 0.8202, 0.4724, 0.9413], ["Si", 0.4158, 0.3211, 0.7291], ["O", 0.6896, 0.3615, 0.599], ["O", 0.9995, 0.5473, 0.6444], ["O", 0.5316, 0.6859, 0.6436], ["O", 0.6714, 0.3387, 0.9673], ["O", 0.3082, 0.7822, 0.6809], ["Si", 0.5745, 0.6509, 0.884], ["Nb", 0.3152, 0.8332, 0.9374], ["Nb", 0.8558, 0.8609, 0.79], ["O", 0.2135, 0.3132, 0.8697], ["O", 0.4673, 0.6348, 0.7059], ["O", 0.3438, 0.7086, 0.9649], ["O", 0.2407, 0.0274, 0.849], ["O", 0.3022, 0.5007, 0.8285], ["Nb", 0.3281, 0.0297, 0.6225], ["O", 0.8065, 0.1701, 0.9678], ["O", 0.7241, 0.7731, 0.8701], ["O", 0.476, 0.0155, 0.6005], ["Si", 0.9297, 0.0341, 0.9317], ["O", 0.1455, 0.3321, 0.5967], ["O", 0.8253, 0.65, 0.9675], ["O", 0.8991, 0.0777, 0.702], ["O", 0.4963, 0.991, 0.9152], ["O", 0.1837, 0.2101, 0.8217], ["O", 0.3683, 0.8679, 0.862]]}, "structure_after_r2scan": {"lattice_angstrom": [[9.228, 5.328, 0.0], [-9.228, 5.328, 0.0], [0.0, 0.0, 48.445]], "sites_fractional": [["Si", 0.9953, 0.4946, 0.564], ["Si", 0.1696, 0.8365, 0.5661], ["Si", 0.0006, 0.0049, 0.5667], ["Si", 0.1664, 0.3337, 0.563], ["Si", 0.3224, 0.6571, 0.5685], ["Si", 0.3325, 0.1645, 0.5644], ["Si", 0.5032, 0.5, 0.5653], ["Si", 0.6703, 0.8247, 0.5673], ["Si", 0.497, 0.9993, 0.5667], ["Si", 0.67, 0.3354, 0.5655], ["Si", 0.8404, 0.6641, 0.5642], ["Si", 0.8317, 0.1638, 0.5644], ["C", 0.164, 0.6658, 0.5534], ["C", 0.3343, 0.9991, 0.5517], ["C", 0.1667, 0.1666, 0.5522], ["C", 0.3348, 0.5002, 0.5532], ["C", 0.4983, 0.8279, 0.5568], ["C", 0.5006, 0.3322, 0.5532], ["C", 0.6703, 0.6635, 0.5521], ["C", 0.8307, 0.9954, 0.5531], ["C", 0.6652, 0.1649, 0.5536], ["C", 0.833, 0.4969, 0.5508], ["C", 0.003, 0.8384, 0.5538], ["C", 0.9986, 0.3307, 0.5511], ["Si", 0.1665, 0.6669, 0.5141], ["Si", 0.3335, 0.9996, 0.5134], ["Si", 0.1663, 0.1661, 0.5134], ["Si", 0.3338, 0.5006, 0.5138], ["Si", 0.4993, 0.8319, 0.5151], ["Si", 0.5004, 0.3333, 0.5138], ["Si", 0.6675, 0.6662, 0.5136], ["Si", 0.8326, 0.9984, 0.5139], ["Si", 0.6661, 0.1663, 0.514], ["Si", 0.8329, 0.4992, 0.5129], ["Si", 0.0008, 0.835, 0.5141], ["Si", 0.9994, 0.3329, 0.5129], ["C", 0.1667, 0.5, 0.5008], ["C", 0.3333, 0.8333, 0.5008], ["C", 0.1667, 1.0, 0.5008], ["C", 0.3333, 0.3333, 0.5008], ["C", 0.5, 0.6667, 0.5008], ["C", 0.5, 0.1667, 0.5008], ["C", 0.6667, 0.5, 0.5008], ["C", 0.8333, 0.8333, 0.5008], ["C", 0.6667, 1.0, 0.5008], ["C", 0.8333, 0.3333, 0.5008], ["C", 0.0, 0.6667, 0.5008], ["C", 0.0, 0.1667, 0.5008], ["Si", 0.1667, 0.5, 0.4617], ["Si", 0.3333, 0.8333, 0.4617], ["Si", 0.1667, 1.0, 0.4617], ["Si", 0.3333, 0.3333, 0.4617], ["Si", 0.5, 0.6667, 0.4617], ["Si", 0.5, 0.1667, 0.4617], ["Si", 0.6667, 0.5, 0.4617], ["Si", 0.8333, 0.8333, 0.4617], ["Si", 0.6667, 1.0, 0.4617], ["Si", 0.8333, 0.3333, 0.4617], ["Si", 0.0, 0.6667, 0.4617], ["Si", 0.0, 0.1667, 0.4617], ["C", 0.1667, 0.6667, 0.4487], ["C", 0.3333, 0.0, 0.4487], ["C", 0.1667, 0.1667, 0.4487], ["C", 0.3333, 0.5, 0.4487], ["C", 0.5, 0.8333, 0.4487], ["C", 0.5, 0.3333, 0.4487], ["C", 0.6667, 0.6667, 0.4487], ["C", 0.8333, 0.0, 0.4487], ["C", 0.6667, 0.1667, 0.4487], ["C", 0.8333, 0.5, 0.4487], ["C", 0.0, 0.8333, 0.4487], ["C", 0.0, 0.3333, 0.4487], ["Si", 0.1667, 0.6667, 0.4097], ["Si", 0.3333, 0.0, 0.4097], ["Si", 0.1667, 0.1667, 0.4097], ["Si", 0.3333, 0.5, 0.4097], ["Si", 0.5, 0.8333, 0.4097], ["Si", 0.5, 0.3333, 0.4097], ["Si", 0.6667, 0.6667, 0.4097], ["Si", 0.8333, 0.0, 0.4097], ["Si", 0.6667, 0.1667, 0.4097], ["Si", 0.8333, 0.5, 0.4097], ["Si", 0.0, 0.8333, 0.4097], ["Si", 0.0, 0.3333, 0.4097], ["C", 1.0, 0.5, 0.3969], ["C", 0.1667, 0.8333, 0.3969], ["C", 0.0, 0.0, 0.3969], ["C", 0.1667, 0.3333, 0.3969], ["C", 0.3333, 0.6667, 0.3969], ["C", 0.3333, 0.1667, 0.3969], ["C", 0.5, 0.5, 0.3969], ["C", 0.6667, 0.8333, 0.3969], ["C", 0.5, 1.0, 0.3969], ["C", 0.6667, 0.3333, 0.3969], ["C", 0.8333, 0.6667, 0.3969], ["C", 0.8333, 0.1667, 0.3969], ["Si", 1.0, 0.5, 0.3578], ["Si", 0.1667, 0.8333, 0.3578], ["Si", 0.0, 0.0, 0.3578], ["Si", 0.1667, 0.3333, 0.3578], ["Si", 0.3333, 0.6667, 0.3578], ["Si", 0.3333, 0.1667, 0.3578], ["Si", 0.5, 0.5, 0.3578], ["Si", 0.6667, 0.8333, 0.3578], ["Si", 0.5, 1.0, 0.3578], ["Si", 0.6667, 0.3333, 0.3578], ["Si", 0.8333, 0.6667, 0.3578], ["Si", 0.8333, 0.1667, 0.3578], ["C", 0.1667, 0.6667, 0.3448], ["C", 0.3333, 0.0, 0.3448], ["C", 0.1667, 0.1667, 0.3448], ["C", 0.3333, 0.5, 0.3448], ["C", 0.5, 0.8333, 0.3448], ["C", 0.5, 0.3333, 0.3448], ["C", 0.6667, 0.6667, 0.3448], ["C", 0.8333, 0.0, 0.3448], ["C", 0.6667, 0.1667, 0.3448], ["C", 0.8333, 0.5, 0.3448], ["C", 0.0, 0.8333, 0.3448], ["C", 0.0, 0.3333, 0.3448], ["H", 0.1667, 0.6667, 0.3227], ["H", 0.3333, 0.0, 0.3227], ["H", 0.1667, 0.1667, 0.3227], ["H", 0.3333, 0.5, 0.3227], ["H", 0.5, 0.8333, 0.3227], ["H", 0.5, 0.3333, 0.3227], ["H", 0.6667, 0.6667, 0.3227], ["H", 0.8333, 0.0, 0.3227], ["H", 0.6667, 0.1667, 0.3227], ["H", 0.8333, 0.5, 0.3227], ["H", 0.0, 0.8333, 0.3227], ["H", 0.0, 0.3333, 0.3227], ["Si", 0.9963, 0.4999, 0.9996], ["Si", 0.1673, 0.8345, 0.9983], ["Si", 0.9987, 0.006, 0.9982], ["Si", 0.1682, 0.3348, 0.9986], ["Si", 0.334, 0.67, 0.9996], ["Si", 0.3316, 0.1721, 0.9994], ["Si", 0.5017, 0.5024, 0.0007], ["Si", 0.6663, 0.8318, 0.0006], ["Si", 0.5008, 0.0024, 0.0005], ["Si", 0.6653, 0.3351, 0.0019], ["Si", 0.8337, 0.6677, 0.003], ["Si", 0.8283, 0.1672, 0.0005], ["C", 0.1648, 0.6668, 0.0121], ["C", 0.3328, 0.0027, 0.0117], ["C", 0.1638, 0.167, 0.0128], ["C", 0.3343, 0.5031, 0.0124], ["C", 0.5011, 0.8352, 0.013], ["C", 0.4992, 0.3354, 0.0135], ["C", 0.6663, 0.6675, 0.0142], ["C", 0.8319, 0.0011, 0.0124], ["C", 0.6644, 0.1682, 0.014], ["C", 0.8334, 0.5006, 0.0143], ["C", 0.0023, 0.8389, 0.0117], ["C", 0.9992, 0.3339, 0.0117], ["Si", 0.1661, 0.6664, 0.0514], ["Si", 0.333, 0.0005, 0.0513], ["Si", 0.1657, 0.1663, 0.0515], ["Si", 0.3333, 0.5004, 0.0515], ["Si", 0.5003, 0.8335, 0.0519], ["Si", 0.4995, 0.3335, 0.0521], ["Si", 0.6659, 0.6664, 0.0526], ["Si", 0.8334, 0.0002, 0.0517], ["Si", 0.666, 0.1666, 0.0524], ["Si", 0.8335, 0.4996, 0.0525], ["Si", 0.0014, 0.8354, 0.0514], ["Si", 0.0001, 0.3334, 0.0513], ["C", 0.1667, 0.5, 0.0649], ["C", 0.3333, 0.8333, 0.0649], ["C", 0.1667, 1.0, 0.0649], ["C", 0.3333, 0.3333, 0.0649], ["C", 0.5, 0.6667, 0.0649], ["C", 0.5, 0.1667, 0.0649], ["C", 0.6667, 0.5, 0.0649], ["C", 0.8333, 0.8333, 0.0649], ["C", 0.6667, 1.0, 0.0649], ["C", 0.8333, 0.3333, 0.0649], ["C", 0.0, 0.6667, 0.0649], ["C", 0.0, 0.1667, 0.0649], ["Si", 0.1667, 0.5, 0.1039], ["Si", 0.3333, 0.8333, 0.1039], ["Si", 0.1667, 1.0, 0.1039], ["Si", 0.3333, 0.3333, 0.1039], ["Si", 0.5, 0.6667, 0.1039], ["Si", 0.5, 0.1667, 0.1039], ["Si", 0.6667, 0.5, 0.1039], ["Si", 0.8333, 0.8333, 0.1039], ["Si", 0.6667, 1.0, 0.1039], ["Si", 0.8333, 0.3333, 0.1039], ["Si", 0.0, 0.6667, 0.1039], ["Si", 0.0, 0.1667, 0.1039], ["C", 0.1667, 0.6667, 0.117], ["C", 0.3333, 0.0, 0.117], ["C", 0.1667, 0.1667, 0.117], ["C", 0.3333, 0.5, 0.117], ["C", 0.5, 0.8333, 0.117], ["C", 0.5, 0.3333, 0.117], ["C", 0.6667, 0.6667, 0.117], ["C", 0.8333, 0.0, 0.117], ["C", 0.6667, 0.1667, 0.117], ["C", 0.8333, 0.5, 0.117], ["C", 0.0, 0.8333, 0.117], ["C", 0.0, 0.3333, 0.117], ["Si", 0.1667, 0.6667, 0.1559], ["Si", 0.3333, 0.0, 0.1559], ["Si", 0.1667, 0.1667, 0.1559], ["Si", 0.3333, 0.5, 0.1559], ["Si", 0.5, 0.8333, 0.1559], ["Si", 0.5, 0.3333, 0.1559], ["Si", 0.6667, 0.6667, 0.1559], ["Si", 0.8333, 0.0, 0.1559], ["Si", 0.6667, 0.1667, 0.1559], ["Si", 0.8333, 0.5, 0.1559], ["Si", 0.0, 0.8333, 0.1559], ["Si", 0.0, 0.3333, 0.1559], ["C", 1.0, 0.5, 0.1688], ["C", 0.1667, 0.8333, 0.1688], ["C", 0.0, 0.0, 0.1688], ["C", 0.1667, 0.3333, 0.1688], ["C", 0.3333, 0.6667, 0.1688], ["C", 0.3333, 0.1667, 0.1688], ["C", 0.5, 0.5, 0.1688], ["C", 0.6667, 0.8333, 0.1688], ["C", 0.5, 1.0, 0.1688], ["C", 0.6667, 0.3333, 0.1688], ["C", 0.8333, 0.6667, 0.1688], ["C", 0.8333, 0.1667, 0.1688], ["Si", 1.0, 0.5, 0.2079], ["Si", 0.1667, 0.8333, 0.2079], ["Si", 0.0, 0.0, 0.2079], ["Si", 0.1667, 0.3333, 0.2079], ["Si", 0.3333, 0.6667, 0.2079], ["Si", 0.3333, 0.1667, 0.2079], ["Si", 0.5, 0.5, 0.2079], ["Si", 0.6667, 0.8333, 0.2079], ["Si", 0.5, 1.0, 0.2079], ["Si", 0.6667, 0.3333, 0.2079], ["Si", 0.8333, 0.6667, 0.2079], ["Si", 0.8333, 0.1667, 0.2079], ["C", 0.1667, 0.6667, 0.2209], ["C", 0.3333, 0.0, 0.2209], ["C", 0.1667, 0.1667, 0.2209], ["C", 0.3333, 0.5, 0.2209], ["C", 0.5, 0.8333, 0.2209], ["C", 0.5, 0.3333, 0.2209], ["C", 0.6667, 0.6667, 0.2209], ["C", 0.8333, 0.0, 0.2209], ["C", 0.6667, 0.1667, 0.2209], ["C", 0.8333, 0.5, 0.2209], ["C", 0.0, 0.8333, 0.2209], ["C", 0.0, 0.3333, 0.2209], ["H", 0.1667, 0.6667, 0.243], ["H", 0.3333, 0.0, 0.243], ["H", 0.1667, 0.1667, 0.243], ["H", 0.3333, 0.5, 0.243], ["H", 0.5, 0.8333, 0.243], ["H", 0.5, 0.3333, 0.243], ["H", 0.6667, 0.6667, 0.243], ["H", 0.8333, 0.0, 0.243], ["H", 0.6667, 0.1667, 0.243], ["H", 0.8333, 0.5, 0.243], ["H", 0.0, 0.8333, 0.243], ["H", 0.0, 0.3333, 0.243], ["O", 0.5405, 0.9556, 0.7781], ["O", 0.4638, 0.572, 0.8666], ["Nb", 0.4513, 0.6809, 0.6754], ["Nb", 0.0627, 0.0191, 0.7226], ["O", 0.6748, 0.021, 0.7265], ["Nb", 0.3401, 0.6042, 0.844], ["O", 0.8014, 0.0236, 0.9234], ["O", 0.7047, 0.2328, 0.9208], ["O", 0.2633, 0.5297, 0.6565], ["O", 0.5064, 0.3223, 0.7015], ["O", 0.1994, 0.9058, 0.6529], ["Si", 0.9967, 0.1838, 0.6114], ["O", 0.0576, 0.873, 0.8012], ["O", 0.9783, 0.4744, 0.5977], ["O", 0.4641, 0.0263, 0.6541], ["O", 0.4156, 0.2809, 0.9172], ["O", 0.3386, 0.8634, 0.7329], ["O", 0.0214, 0.2707, 0.64], ["O", 0.2383, 0.3888, 0.9132], ["Si", 0.3073, 0.2789, 0.8382], ["O", 0.4706, 0.073, 0.7011], ["O", 0.5156, 0.5105, 0.9661], ["O", 0.5599, 0.599, 0.9153], ["O", 0.1422, 0.5338, 0.8483], ["O", 0.477, 0.4235, 0.7476], ["Nb", 0.299, 0.9118, 0.6855], ["O", 0.7537, 0.3309, 0.8534], ["Nb", 0.503, 0.0141, 0.7428], ["Nb", 0.365, 0.9368, 0.8775], ["Si", 0.8769, 0.7196, 0.8539], ["O", 0.7225, 0.596, 0.6375], ["O", 0.732, 0.8736, 0.7941], ["O", 0.867, 0.6512, 0.5969], ["Nb", 0.5355, 0.2284, 0.6697], ["O", 0.9895, 0.0186, 0.964], ["O", 0.624, 0.8686, 0.6819], ["O", 0.065, 0.1123, 0.9107], ["Si", 0.6264, 0.6469, 0.6192], ["Si", 0.136, 0.9625, 0.8305], ["O", 0.2493, 0.9166, 0.9053], ["O", 0.2462, 0.1899, 0.7277], ["O", 0.1842, 0.3381, 0.9658], ["Si", 0.134, 0.2625, 0.8923], ["O", 0.5176, 0.5142, 0.599], ["Nb", 0.1323, 0.4822, 0.6286], ["Nb", 0.3535, 0.3547, 0.9413], ["O", 0.4518, 0.7309, 0.8135], ["O", 0.4677, 0.2889, 0.8375], ["Nb", 0.7103, 0.6862, 0.9431], ["O", 0.3938, 0.2121, 0.6474], ["Nb", 0.9498, 0.4348, 0.8688], ["O", 0.3238, 0.1538, 0.5981], ["O", 0.7521, 0.6511, 0.7641], ["O", 0.4728, 0.1752, 0.7494], ["Si", 0.5854, 0.2951, 0.8605], ["Si", 0.7361, 0.9371, 0.7077], ["Nb", 0.5901, 0.6256, 0.7417], ["O", 0.279, 0.6197, 0.6018], ["Si", 0.5596, 0.8229, 0.7896], ["O", 0.5085, 0.7057, 0.763], ["Nb", 0.8276, 0.5, 0.6242], ["O", 0.945, 0.619, 0.8593], ["O", 0.7145, 0.3507, 0.6542], ["O", 0.5128, 0.1329, 0.8733], ["O", 0.6702, 0.8121, 0.9663], ["O", 0.9949, 0.8924, 0.851], ["O", 0.1331, 0.9111, 0.7054], ["O", 0.9722, 0.4934, 0.9655], ["O", 0.87, 0.8332, 0.9244], ["O", 0.0065, 0.0427, 0.601], ["O", 0.9358, 0.4621, 0.9046], ["Nb", 0.6595, 0.0611, 0.9373], ["O", 0.6084, 0.4301, 0.879], ["O", 0.3357, 0.1987, 0.9665], ["O", 0.191, 0.8594, 0.5997], ["O", 0.7278, 0.7952, 0.7224], ["O", 0.8478, 0.1643, 0.5982], ["O", 0.0113, 0.2923, 0.8775], ["O", 0.5073, 0.9993, 0.9664], ["O", 0.1772, 0.8294, 0.9646], ["O", 0.2082, 0.6566, 0.9168], ["O", 0.6896, 0.797, 0.6006], ["O", 0.7544, 0.5382, 0.9254], ["O", 0.8015, 0.6816, 0.8215], ["O", 0.9818, 0.9392, 0.7545], ["Nb", 0.815, 0.4223, 0.9398], ["Si", 0.4237, 0.2726, 0.7313], ["O", 0.6906, 0.3562, 0.5993], ["O", 0.0062, 0.5428, 0.6446], ["O", 0.5311, 0.6671, 0.6427], ["O", 0.6729, 0.3413, 0.9681], ["O", 0.3186, 0.7522, 0.6831], ["Si", 0.5931, 0.5706, 0.8838], ["Nb", 0.301, 0.7982, 0.9387], ["Nb", 0.8607, 0.7965, 0.7906], ["O", 0.2332, 0.2457, 0.8685], ["O", 0.4756, 0.5913, 0.7053], ["O", 0.3414, 0.6904, 0.966], ["O", 0.2585, 0.9369, 0.8443], ["O", 0.3092, 0.4209, 0.8255], ["Nb", 0.3329, 0.0176, 0.6224], ["O", 0.8, 0.1577, 0.9672], ["O", 0.7466, 0.7048, 0.8729], ["O", 0.4807, 0.0104, 0.6005], ["Si", 0.9408, 0.0055, 0.9318], ["O", 0.1437, 0.3272, 0.5973], ["O", 0.8266, 0.6616, 0.9697], ["O", 0.9133, 0.0366, 0.7029], ["O", 0.4887, 0.923, 0.9158], ["O", 0.1984, 0.1291, 0.8212], ["O", 0.3851, 0.778, 0.8646]]}, "definitions": "The barrier for holes is the channel's valence edge less the insulator's, and that for electrons is the insulator's conduction edge less the channel's. By our own rule, the glass's valence edge passes over one filled level for every 20 anions, which in oxides usually puts it 0.2 to 0.7 eV under the highest, and with nitrogen can put it further. Its conduction edge passes over up to as many empty levels that are spread over fewer than ten atoms.", "run_times": ["r²SCAN and HSE06 on the channel's crystal (8 atoms): 8 s on 16 vCPUs (Intel Xeon).", "melt, quench and vibrations of the glass with PET-MAD, 6 runs (99 atoms): 994 to 1,351 s each on 4 vCPUs (Intel Xeon).", "r²SCAN relaxation of the glass in the DFT code, 6 runs (99 atoms): 236 to 1,451 s each on 16 vCPUs (AMD EPYC, Intel Xeon).", "levels of the glass in the DFT code, once with HSE06 and twice with dielectric-dependent PBE0, 6 runs (99 atoms): 234 to 504 s each on 16 vCPUs (AMD EPYC, Intel Xeon).", "melt and quench of the insulator on the channel with PET-MAD, 10 runs (279 atoms): 1,383 to 2,145 s each on 16 vCPUs (AMD EPYC).", "r²SCAN relaxation of the stack in the DFT code, 10 runs (375 atoms): 219 to 672 s each on 16 vCPUs (AMD EPYC, Intel Xeon)."]}